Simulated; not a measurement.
{"material": "amorphous SiO₂/largely crystalline HfO₂ with an oxide layer of 75% Dy and 25% Na", "family": "dipole layers between amorphous silica and largely crystalline hafnia", "design": {"dopant": "Na", "codopant": "Dy", "share": 75}, "added_cations_1e14_per_cm2": {"Dy": 5.44, "Na": 1.81}, "method": "Learned potentials made this structure. NEP89 quenched the two films, and PET-MAD relaxed them, and then, with every mass set to 25 u, melted the middle of the stack at 5000 K, held it at 3200 K for 4.5 ps, cooled it to 1400 K in 9 ps and then to 100 K, and relaxed it. r²SCAN in our DFT code at 500 eV (PAW, Γ point, dipole correction) then relaxed it for up to 12 steps, towards 0.12 eV/Å. Atoms tagged 0 stayed where the potentials put them, and those tagged 2 moved as one body. The undoped stacks' and crystalline oxides' values were calculated beforehand in our DFT code, with the same PAW files. A threshold shift is the vacuum step of a blank, which is the same stack with a layer of HfO₂, less this stack's. The learned potential is poor for open 4f shells, so it melted Y in place of Dy, and only the DFT relaxation tells the two apart. There Dy is trivalent, with its 4f electrons held in the core, so their levels are left out of the gap.", "check_against_measurements": "This method missed its check: for six elements, differences between mean shifts were 0.32 V off, where 0.25 was allowed and predicting no change gives 0.44. That supports a large change's direction, and not its size. The other quantities are unchecked. Measured with Dy alone, in other stacks: about −0.25 V from a 1 nm cap, of which an unknown share reached the interface (Van Elshocht et al., Journal of Vacuum Science and Technology B 27, 209, 2009). No measured shift was compared for Na.", "limits": "There is no silicon channel, gate metal or fixed charge, and the layer was put at the interface by hand. The potentials have no explicit long-range electrostatics. PET-MAD's energies favour large dipoles more than r²SCAN's do, so it probably exaggerates differences between layers. The slab's free faces can set its gap. The melt's height is fixed by an assumed volume for each oxide, which the added thickness mostly repeats.", "note": "This is one small glass. Its step scatters from glass to glass by 0.6 to 1.2 V, depending on the layer, so only the mean of many is a prediction. A state's shares are as our DFT code divides it among the atoms, and another division would give other shares.", "caution": "Some of these results are doubtful; see the notes after them.", "zero_of_the_shifts": "The blank only adds HfO₂ to HfO₂, which should shift nothing, yet its vacuum step lies 0.26 ± 0.05 V from that of the stack with no layer, for an unknown cause. So the zero of these shifts is unsure by about that much, and those from the blank were mostly more negative than the measured ones.", "threshold_shift_of_all_cells_V": {"mean": -0.84, "standard_error": 0.089, "cells": 127, "mean_from_the_stack_with_no_layer": -0.579}, "r2SCAN": {"vacuum_step_hafnia_less_silica_eV": 0.263, "slab_gap_eV": 3.919, "highest_filled_state_shares": {"Si": 0.0, "O": 0.95, "Hf": 0.03, "Na": 0.01, "Dy": 0.01}, "lowest_empty_state_shares": {"Si": 0.24, "O": 0.7, "Hf": 0.02, "Na": 0.03, "Dy": 0.02}, "threshold_shift_V": -1.803, "largest_force_left_eV_per_angstrom": 0.09, "dopants": {"Dy": {"effective_coordination_number": 5.12, "oxygen_bond_angstrom": 2.255, "share_of_its_oxygens_on_Si": 0.24, "share_of_its_oxygens_on_Hf": 0.76}, "Na": {"effective_coordination_number": 3.09, "oxygen_bond_angstrom": 2.313, "share_of_its_oxygens_on_Si": 0.71, "share_of_its_oxygens_on_Hf": 0.43}}, "Si_O_Si_bridges": 45, "oxygens_on_one_Si": 6, "O_O_bonds": 0}, "structure_from_the_learned_potentials": {"cell_angstrom": [10.5, 10.5, 30.0], "elements": "Si O Si O O O O Si Si Si O Si Si O O O O O Si O O O Si Si O O Si O O Si Si O Si O O O O O Si O O Si O O O O O Si Si O O O O Si Si O O O O O O Si Si O O O O Si O Si O O O Hf Hf O Hf Hf O Hf Hf O O O O O O O O O Hf Hf Hf O O O O O O O Hf Hf Hf Hf O O O O Hf O O O Hf O O Hf O O O O O Hf O O O O O Hf O O O O Hf O Hf Hf Hf Hf O O O O O Hf O O O Na Dy Dy O O Dy O Dy O O Na Dy O Dy O", "tags": "111110010000110110011101010101100001001110000101001011000001110010111011222111211211211111222111121211121212111112122212112122121112111112111221111111111111111111", "positions_angstrom": [[6.393, 6.911, 10.068], [9.926, 9.816, 12.847], [1.84, 4.439, 11.075], [1.278, 9.99, 15.741], [7.176, 0.308, 10.223], [4.228, 0.771, 6.436], [3.615, 0.023, 8.791], [10.296, 6.515, 10.617], [8.544, 1.323, 6.552], [1.654, 8.799, 7.056], [7.317, 7.693, 6.533], [6.32, 3.353, 6.588], [7.847, 5.728, 12.115], [7.076, 2.942, 10.489], [10.498, 6.438, 8.977], [6.404, 5.948, 11.39], [8.739, 6.3, 10.891], [3.289, 8.769, 6.887], [4.272, 9.977, 7.406], [6.718, 8.39, 10.565], [2.185, 3.561, 12.379], [5.838, 4.81, 14.232], [1.027, 1.058, 6.267], [5.724, 2.956, 9.606], [3.034, 5.487, 8.453], [4.572, 2.05, 10.302], [7.544, 6.204, 7.176], [0.285, 7.787, 11.487], [8.376, 9.32, 8.416], [3.772, 0.901, 11.112], [7.416, 2.741, 12.057], [3.107, 3.1, 7.562], [0.102, 6.146, 7.398], [7.594, 2.522, 6.003], [7.888, 10.376, 6.136], [8.548, 1.568, 12.422], [9.104, 5.886, 6.869], [1.35, 9.315, 8.598], [1.965, 2.092, 13.095], [9.781, 0.338, 10.381], [0.486, 5.235, 11.339], [2.081, 4.222, 8.097], [1.308, 1.248, 7.873], [0.946, 4.78, 7.09], [2.177, 1.953, 5.489], [3.374, 1.353, 12.642], [8.712, 1.345, 8.196], [6.357, 9.811, 11.262], [7.343, 9.203, 7.136], [6.665, 4.953, 6.596], [6.188, 2.333, 12.978], [1.139, 9.95, 6.009], [4.703, 10.065, 11.156], [4.024, 5.592, 9.689], [8.544, 0.18, 9.32], [5.803, 9.532, 7.528], [6.145, 2.661, 8.066], [0.892, 7.412, 6.748], [7.179, 6.339, 8.755], [8.121, 4.145, 12.489], [1.65, 3.709, 9.616], [9.854, 0.666, 11.989], [2.012, 0.276, 8.984], [4.918, 3.121, 5.751], [3.081, 5.515, 11.012], [10.025, 1.533, 5.907], [2.209, 0.689, 10.535], [0.425, 8.493, 13.038], [5.111, 4.438, 9.6], [3.613, 2.255, 6.262], [4.78, 7.014, 9.7], [6.73, 9.936, 12.786], [2.054, 9.673, 22.662], [9.06, 8.002, 23.792], [0.321, 5.565, 22.184], [0.527, 6.002, 20.152], [9.031, 2.675, 21.567], [8.885, 2.662, 17.422], [9.07, 4.576, 22.689], [3.536, 5.874, 17.074], [5.278, 7.829, 20.005], [7.311, 6.757, 23.92], [7.436, 6.34, 16.311], [7.323, 1.098, 21.323], [5.559, 1.61, 23.366], [2.385, 4.847, 18.361], [3.564, 8.881, 20.132], [0.388, 8.843, 20.083], [2.388, 5.845, 15.525], [3.835, 3.672, 21.156], [3.802, 0.274, 23.199], [7.303, 0.274, 23.211], [5.558, 8.01, 23.786], [8.856, 9.997, 19.176], [8.588, 3.297, 15.469], [0.58, 2.964, 17.213], [9.99, 0.772, 17.209], [3.813, 9.196, 24.502], [5.693, 6.763, 18.312], [9.061, 1.606, 23.382], [0.104, 0.468, 19.422], [1.62, 1.204, 16.678], [5.454, 2.488, 17.423], [3.821, 5.569, 22.182], [3.793, 6.333, 20.287], [2.06, 1.61, 23.364], [7.004, 3.861, 17.74], [2.05, 7.103, 21.985], [7.689, 5.7, 18.264], [3.564, 1.51, 17.318], [7.055, 8.867, 20.427], [5.476, 1.849, 19.495], [2.135, 2.688, 21.629], [5.571, 4.582, 22.679], [0.314, 3.671, 21.152], [0.3, 0.272, 23.209], [5.552, 7.102, 21.98], [3.811, 6.755, 23.923], [5.552, 9.636, 18.523], [0.306, 9.192, 24.511], [1.685, 10.465, 18.344], [7.006, 0.282, 19.393], [7.3, 9.195, 24.511], [7.762, 9.566, 15.716], [2.07, 4.58, 22.681], [0.311, 6.751, 23.929], [7.297, 3.64, 21.145], [7.326, 5.566, 22.182], [0.212, 1.052, 21.387], [9.314, 2.194, 19.502], [8.809, 7.536, 18.166], [5.56, 9.675, 22.65], [7.586, 5.004, 14.898], [4.508, 4.076, 16.567], [0.786, 4.043, 19.007], [8.919, 8.087, 20.09], [5.543, 2.674, 21.558], [2.057, 8.005, 23.791], [2.078, 2.296, 14.682], [7.286, 1.314, 17.637], [3.752, 1.162, 21.393], [9.064, 7.099, 21.984], [9.054, 9.669, 22.665], [2.004, 7.507, 19.801], [5.648, 1.772, 15.534], [8.158, 6.377, 13.529], [1.765, 2.233, 19.65], [3.185, 8.135, 11.344], [3.598, 0.428, 19.276], [7.215, 0.753, 14.423], [4.351, 7.642, 15.958], [7.544, 6.227, 20.22], [6.195, 8.246, 16.703], [2.309, 7.475, 17.834], [2.319, 8.082, 15.281], [0.596, 1.564, 12.468], [0.017, 7.881, 14.494], [0.789, 4.338, 15.433], [4.518, 3.233, 14.436], [9.421, 4.602, 18.216], [9.708, 9.13, 16.444], [2.026, 8.702, 13.129]]}, "structure_after_r2SCAN": {"cell_angstrom": [10.5, 10.5, 30.0], "elements": "Si O Si O O O O Si Si Si O Si Si O O O O O Si O O O Si Si O O Si O O Si Si O Si O O O O O Si O O Si O O O O O Si Si O O O O Si Si O O O O O O Si Si O O O O Si O Si O O O Hf Hf O Hf Hf O Hf Hf O O O O O O O O O Hf Hf Hf O O O O O O O Hf Hf Hf Hf O O O O Hf O O O Hf O O Hf O O O O O Hf O O O O O Hf O O O O Hf O Hf Hf Hf Hf O O O O O Hf O O O Na Dy Dy O O Dy O Dy O O Na Dy O Dy O", "tags": "111110010000110110011101010101100001001110000101001011000001110010111011222111211211211111222111121211121212111112122212112122121112111112111221111111111111111111", "positions_angstrom": [[6.428, 6.922, 10.08], [9.97, 9.857, 12.814], [1.859, 4.483, 11.051], [1.275, 10.117, 15.432], [7.179, 0.315, 10.204], [4.228, 0.771, 6.436], [3.615, 0.023, 8.791], [10.277, 6.517, 10.607], [8.544, 1.323, 6.552], [1.654, 8.799, 7.056], [7.317, 7.693, 6.533], [6.32, 3.353, 6.588], [7.857, 5.687, 12.104], [7.123, 2.959, 10.39], [10.498, 6.438, 8.977], [6.407, 5.956, 11.396], [8.726, 6.231, 10.848], [3.289, 8.769, 6.887], [4.272, 9.977, 7.406], [6.758, 8.394, 10.593], [2.269, 3.556, 12.297], [5.825, 4.806, 13.987], [1.027, 1.058, 6.267], [5.727, 2.963, 9.596], [3.034, 5.487, 8.453], [4.588, 2.037, 10.275], [7.544, 6.204, 7.176], [0.181, 7.83, 11.424], [8.376, 9.32, 8.416], [3.799, 0.87, 11.074], [7.43, 2.719, 11.958], [3.107, 3.1, 7.562], [0.102, 6.146, 7.398], [7.594, 2.522, 6.003], [7.888, 10.376, 6.136], [8.554, 1.56, 12.31], [9.104, 5.886, 6.869], [1.35, 9.315, 8.598], [1.969, 2.086, 12.987], [9.81, 0.314, 10.332], [0.516, 5.276, 11.358], [2.081, 4.222, 8.097], [1.308, 1.248, 7.873], [0.946, 4.78, 7.09], [2.177, 1.953, 5.489], [3.383, 1.331, 12.597], [8.712, 1.345, 8.196], [6.399, 9.827, 11.283], [7.343, 9.203, 7.136], [6.665, 4.953, 6.596], [6.155, 2.327, 12.8], [1.139, 9.95, 6.009], [4.741, 10.049, 11.145], [4.044, 5.616, 9.671], [8.544, 0.18, 9.32], [5.803, 9.532, 7.528], [6.145, 2.661, 8.066], [0.892, 7.412, 6.748], [7.179, 6.339, 8.755], [8.141, 4.102, 12.412], [1.638, 3.734, 9.608], [9.866, 0.677, 11.933], [2.012, 0.276, 8.984], [4.918, 3.121, 5.751], [3.102, 5.554, 10.994], [10.025, 1.533, 5.907], [2.225, 0.719, 10.514], [0.445, 8.517, 12.937], [5.103, 4.438, 9.596], [3.613, 2.255, 6.262], [4.817, 7.024, 9.689], [6.781, 9.976, 12.792], [1.989, 9.655, 22.28], [8.995, 7.984, 23.41], [0.256, 5.547, 21.802], [0.478, 6.008, 19.767], [8.959, 2.666, 21.2], [8.879, 2.638, 17.101], [9.005, 4.558, 22.307], [3.603, 5.91, 16.745], [5.253, 7.814, 19.646], [7.246, 6.739, 23.538], [7.385, 6.368, 16.024], [7.264, 1.09, 20.958], [5.494, 1.592, 22.984], [2.32, 4.93, 17.942], [3.536, 8.848, 19.794], [0.34, 8.836, 19.747], [2.526, 5.909, 15.148], [3.762, 3.661, 20.767], [3.736, 0.256, 22.817], [7.238, 0.256, 22.829], [5.493, 7.992, 23.404], [8.834, 9.933, 18.737], [8.452, 2.945, 15.089], [0.496, 3.055, 16.828], [10.019, 0.808, 16.959], [3.748, 9.178, 24.12], [5.609, 6.74, 17.938], [8.996, 1.588, 23.0], [0.077, 0.428, 19.086], [1.598, 1.271, 16.429], [5.397, 2.497, 17.102], [3.756, 5.551, 21.8], [3.742, 6.318, 19.891], [1.995, 1.592, 22.982], [7.013, 3.927, 17.089], [1.984, 7.085, 21.603], [7.645, 5.712, 17.923], [3.555, 1.52, 17.037], [7.029, 8.891, 20.08], [5.471, 1.862, 19.14], [2.052, 2.669, 21.244], [5.506, 4.564, 22.297], [0.234, 3.674, 20.754], [0.235, 0.254, 22.827], [5.486, 7.084, 21.598], [3.746, 6.737, 23.541], [5.542, 9.635, 18.188], [0.241, 9.174, 24.129], [1.683, 10.43, 18.052], [7.025, 0.292, 19.029], [7.235, 9.177, 24.129], [7.845, 9.586, 15.528], [2.005, 4.562, 22.299], [0.246, 6.733, 23.547], [7.228, 3.642, 20.746], [7.261, 5.548, 21.8], [0.191, 1.08, 21.02], [9.151, 2.102, 19.167], [8.804, 7.471, 17.845], [5.495, 9.657, 22.268], [7.498, 4.82, 14.81], [4.458, 4.083, 16.276], [0.758, 4.096, 18.63], [8.873, 8.08, 19.75], [5.473, 2.669, 21.193], [1.992, 7.987, 23.409], [2.08, 2.363, 14.554], [7.236, 1.318, 17.239], [3.682, 1.164, 21.009], [8.999, 7.081, 21.602], [8.989, 9.651, 22.283], [1.973, 7.501, 19.437], [5.514, 1.759, 15.251], [8.211, 6.271, 13.526], [1.669, 2.265, 19.225], [3.655, 7.938, 11.711], [3.618, 0.374, 18.933], [7.306, 0.899, 14.431], [4.404, 7.723, 15.601], [7.43, 6.256, 19.859], [6.244, 8.274, 16.365], [2.288, 7.542, 17.453], [2.348, 8.167, 15.138], [0.589, 1.63, 12.354], [0.061, 7.881, 14.383], [0.895, 4.475, 15.103], [4.458, 3.247, 14.14], [9.334, 4.568, 17.916], [9.749, 9.117, 16.231], [2.044, 8.714, 12.964]]}, "notes_on_the_results": {"known_limit": "Where our DFT code holds a lanthanide's 4f shell in the core, it uses pslibrary's PAW files with an added f projector. That projector was set by agreement with VASP, so a repeat in VASP isn't wholly independent. "}, "run_times": ["melt and quench of 2 cells with the learned potential PET-MAD, 64 runs (162 atoms): 2,286 to 7,151 s each on 4 vCPUs (AMD EPYC, Intel Xeon).", "r²SCAN relaxation in our DFT code, 127 runs (162 atoms): 120 to 1,140 s each on 16 vCPUs (AMD EPYC, Intel Xeon).", "HSE06 single point in our DFT code, 4 runs (162 atoms): 818 to 1,476 s each on 16 vCPUs (Intel Xeon)."]}